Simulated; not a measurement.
{"material": "amorphous As₄₁Ge₂₂S₃₇", "nominal_atomic_percent": {"As": 41.0, "Ge": 22.0, "S": 37.0}, "how_its_cells_were_made": "A learned potential (a NEP) cooled 6 melts of about 100 atoms (starting temperature 1200 K) at 0.7 K/ps, under 0.3 GPa, and another, PET-MAD, annealed them. VASP, in r²SCAN+rVV10 without spin, then relaxed each glass's atoms and volume at 0 K. The melts were cooled under a load, which was chosen to bring six trial glasses near their measured densities. So fast a quench leaves more disorder than a real glass has, and the composition may really crystallise or unmix.", "cell": "Number 4 of 6. One cell's values scatter about the glass's.", "atoms_in_the_cell": {"As": 42, "Ge": 22, "S": 38}, "structure": {"method": "A learned potential's quench, last relaxed in r²SCAN+rVV10 by our DFT code.", "cubic_cell_side_angstrom": 13.774, "positions_angstrom": {"As": [[11.82, 0.9, 13.0], [1.73, 6.47, 8.16], [3.21, 3.36, 5.54], [7.96, 9.24, 0.72], [8.65, 11.83, 6.36], [3.75, 10.17, 0.82], [10.04, 13.76, 0.78], [12.33, 4.59, 8.53], [11.72, 3.23, 10.55], [3.93, 3.46, 9.73], [10.52, 6.96, 1.32], [7.31, 12.42, 11.36], [7.86, 7.38, 10.93], [3.88, 10.9, 10.2], [12.88, 8.04, 9.6], [4.48, 13.04, 9.05], [2.06, 8.54, 11.23], [8.97, 9.28, 12.22], [0.85, 6.5, 10.43], [9.64, 3.36, 2.26], [11.8, 0.22, 8.54], [13.42, 1.51, 9.91], [6.16, 10.23, 10.9], [11.07, 1.32, 2.65], [10.0, 6.06, 10.97], [2.66, 13.31, 1.99], [10.71, 7.68, 12.72], [10.63, 3.32, 7.18], [0.78, 9.91, 9.54], [1.95, 8.94, 7.64], [11.01, 4.61, 0.66], [4.73, 8.25, 5.14], [7.17, 8.73, 5.35], [5.6, 0.43, 10.93], [8.35, 1.87, 0.69], [13.06, 1.7, 1.22], [7.27, 11.04, 4.5], [0.35, 2.94, 7.98], [12.44, 1.67, 6.58], [3.73, 7.69, 1.35], [8.07, 6.92, 1.62], [10.05, 1.91, 9.19]], "Ge": [[8.96, 11.25, 2.57], [12.88, 12.46, 12.95], [12.56, 9.03, 11.81], [6.43, 4.02, 7.54], [10.69, 7.69, 6.07], [11.68, 11.89, 4.7], [12.77, 6.32, 4.21], [3.79, 10.32, 4.27], [5.92, 10.24, 13.38], [5.47, 2.82, 4.52], [1.84, 4.43, 3.61], [10.36, 10.08, 6.78], [1.78, 7.87, 2.88], [3.92, 5.74, 8.89], [0.15, 13.29, 2.13], [5.47, 1.86, 1.32], [2.21, 0.38, 11.6], [8.58, 8.2, 8.72], [2.69, 3.03, 0.29], [3.48, 13.66, 4.36], [5.93, 4.5, 11.02], [9.17, 4.7, 12.84]], "S": [[6.95, 12.26, 13.6], [4.02, 9.59, 8.33], [4.9, 2.44, 7.98], [13.38, 4.17, 4.19], [10.85, 10.18, 3.53], [9.39, 6.52, 7.48], [1.78, 4.81, 1.3], [5.61, 0.58, 4.32], [2.25, 1.36, 5.55], [2.44, 0.21, 9.37], [5.18, 7.39, 3.04], [12.37, 10.99, 6.61], [11.68, 11.11, 11.65], [10.51, 6.34, 4.23], [1.31, 2.29, 12.42], [5.02, 11.02, 2.5], [4.72, 3.3, 13.31], [7.67, 4.35, 9.31], [8.61, 2.59, 12.35], [7.35, 3.39, 5.62], [3.55, 11.93, 5.76], [2.71, 1.78, 2.18], [13.42, 7.44, 2.36], [2.19, 6.49, 4.57], [1.27, 12.32, 12.43], [7.29, 5.64, 13.72], [9.96, 13.28, 5.16], [10.13, 9.8, 9.02], [4.17, 13.58, 12.55], [5.83, 3.78, 2.58], [13.55, 13.03, 4.31], [5.28, 5.87, 7.09], [7.05, 9.36, 7.52], [1.66, 9.97, 3.62], [0.66, 8.93, 13.0], [12.95, 7.4, 6.15], [12.88, 11.55, 1.21], [4.71, 6.59, 10.78]]}}, "density": {"method": "The volume that VASP's r²SCAN+rVV10 gave after the learned potential's quench.", "known_error": "It was about 4% under the measured density in 32 chalcogenide glasses and films.", "g_per_cm3": 3.79}, "thermal_conductivity": {"method": "Calculated by the harmonic theory of Allen and Feldman, in r²SCAN+rVV10 without spin, by our plane-wave PAW DFT code. That relaxed the cell's atoms again at its volume, to 0.003 eV/Å, and found its force constants by perturbation theory, at 300 eV and Γ. They were interpolated to 4×4×4 wavevectors, with the long-ranged forces of the Born charges. A mode's diffusivity sums its couplings to the others by the heat flux, and we gave that sum's delta function a Gaussian's standard deviation of 0.55 meV, which is four spacings of the lower half of the modes. The modes have Bose–Einstein statistics, and the structure is frozen at every temperature. Anharmonicity, the long free paths of sound waves, any electrons' heat and a film's interfaces are left out.", "known_error": "It usually reads low, and it failed its check on changes. For about 35 chalcogenide glasses and films at room temperature, it gave a median of about 0.75 of the measured value, and 0.6 to 1.15 for eight in ten. Most bulk selenides read about 0.7, as did Ge₂Sb₂Te₅, the best-measured film, while one laboratory's films and two Te-rich glasses mostly read high. It followed the changes among bulk Ge–Ga–Se glasses, but among like tellurides it did worse than assuming none. Other temperatures are unchecked, and many such glasses soften or crystallise below 600 K.", "at_300_k_w_per_m_k": 0.165, "along_x_y_and_z_at_300_k_w_per_m_k": [0.17, 0.18, 0.147], "by_temperature_w_per_m_k": {"100 K": 0.141, "150 K": 0.154, "200 K": 0.16, "250 K": 0.163, "300 K": 0.165, "400 K": 0.168, "500 K": 0.169, "600 K": 0.169}}, "dielectric_response": {"method": "Perturbation theory in r²SCAN+rVV10 by our DFT code, on one shifted k-point, with the ions' part from the harmonic modes at Γ. One soft mode can dominate that part in a cell.", "known_error": "These weren't checked against measurements, and defect levels in a quenched cell's gap can inflate them. In 99 chalcogenide cells the electronic constant was a median 6% above that of a method in VASP, and the static one 9%.", "electronic_dielectric_constant": 8.3, "static_dielectric_constant": 11.9, "mean_born_charges_e": {"As": 0.21, "Ge": 2.41, "S": -1.63}}, "run_times": ["r²SCAN+rVV10 relaxation, perturbation theory with a field and Allen–Feldman sums in our DFT code (102 atoms): 736 s on 16 vCPUs (AMD EPYC)."]}